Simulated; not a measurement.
{"material": "amorphous SiO₂/largely crystalline HfO₂ with an oxide layer of 50% In and 50% Nd", "family": "dipole layers between amorphous silica and largely crystalline hafnia", "design": {"dopant": "Nd", "codopant": "In", "share": 50}, "added_cations_1e14_per_cm2": {"In": 3.63, "Nd": 3.63}, "method": "Learned potentials made this structure. NEP89 quenched the two films, and PET-MAD relaxed them, and then, with every mass set to 25 u, melted the middle of the stack at 5000 K, held it at 3200 K for 4.5 ps, cooled it to 1400 K in 9 ps and then to 100 K, and relaxed it. r²SCAN in our DFT code at 500 eV (PAW, Γ point, dipole correction) then relaxed it for up to 12 steps, towards 0.12 eV/Å. Atoms tagged 0 stayed where the potentials put them, and those tagged 2 moved as one body. The undoped stacks' and crystalline oxides' values were calculated beforehand in our DFT code, with the same PAW files. A threshold shift is the vacuum step of a blank, which is the same stack with a layer of HfO₂, less this stack's. The learned potential is poor for open 4f shells, so it melted La in place of Nd, and only the DFT relaxation tells the two apart. There Nd is trivalent, with its 4f electrons held in the core, so their levels are left out of the gap.", "check_against_measurements": "This method missed its check: for six elements, differences between mean shifts were 0.32 V off, where 0.25 was allowed and predicting no change gives 0.44. That supports a large change's direction, and not its size. The other quantities are unchecked. No measured shift was compared for In. No measured shift was compared for Nd.", "limits": "There is no silicon channel, gate metal or fixed charge, and the layer was put at the interface by hand. The potentials have no explicit long-range electrostatics. PET-MAD's energies favour large dipoles more than r²SCAN's do, so it probably exaggerates differences between layers. The slab's free faces can set its gap. The melt's height is fixed by an assumed volume for each oxide, which the added thickness mostly repeats.", "note": "This is one small glass. Its step scatters from glass to glass by 0.6 to 1.2 V, depending on the layer, so only the mean of many is a prediction. A state's shares are as our DFT code divides it among the atoms, and another division would give other shares.", "caution": "Some of these results are doubtful; see the notes after them.", "zero_of_the_shifts": "The blank only adds HfO₂ to HfO₂, which should shift nothing, yet its vacuum step lies 0.26 ± 0.05 V from that of the stack with no layer, for an unknown cause. So the zero of these shifts is unsure by about that much, and those from the blank were mostly more negative than the measured ones.", "threshold_shift_of_all_cells_V": {"mean": -0.443, "standard_error": 0.072, "cells": 127, "mean_from_the_stack_with_no_layer": -0.181}, "r2SCAN": {"vacuum_step_hafnia_less_silica_eV": -0.434, "slab_gap_eV": 2.615, "highest_filled_state_shares": {"O": 0.94, "Si": 0.0, "Hf": 0.06, "Nd": 0.0, "In": 0.0}, "lowest_empty_state_shares": {"O": 0.56, "Si": 0.03, "Hf": 0.05, "Nd": 0.03, "In": 0.33}, "threshold_shift_V": -1.243, "largest_force_left_eV_per_angstrom": 0.23, "dopants": {"In": {"effective_coordination_number": 5.11, "oxygen_bond_angstrom": 2.162, "share_of_its_oxygens_on_Si": 0.37, "share_of_its_oxygens_on_Hf": 0.68}, "Nd": {"effective_coordination_number": 5.15, "oxygen_bond_angstrom": 2.404, "share_of_its_oxygens_on_Si": 0.39, "share_of_its_oxygens_on_Hf": 0.65}}, "Si_O_Si_bridges": 43, "oxygens_on_one_Si": 10, "O_O_bonds": 0}, "structure_from_the_learned_potentials": {"cell_angstrom": [10.5, 10.5, 29.0], "elements": "O O O O Si O O Si Si Si O O Si O O O O Si Si O O O O O Si Si O Si O O O O O Si Si Si O Si Si Si Si O O O O O O Si O O O O O O O O O O Si Si Si O O Si O O Si O O O Si O O O Hf O O Hf O O O Hf O O Hf O Hf Hf O O O O Hf Hf Hf O O O Hf Hf O O O O O O O Hf Hf Hf Hf O O Hf Hf O O O O Hf O O Hf Hf O Hf O Hf O O O Hf O O O O O O Hf O O O O O O O Nd In O O Nd O In O O O Nd O O Nd In O O In", "tags": "01001011111001110110111010011010100000000111001001101010000100000110111021211212122221222112111221122222221111111222111112112112121212122222121111111111111111111111", "positions_angstrom": [[6.782, 2.084, 7.343], [3.749, 9.007, 13.697], [2.41, 1.189, 8.14], [6.141, 0.869, 5.103], [7.84, 5.41, 13.944], [6.708, 7.78, 6.372], [6.7, 7.328, 9.96], [1.276, 1.464, 12.189], [10.187, 4.952, 9.625], [4.166, 7.457, 13.359], [1.637, 0.109, 13.009], [4.824, 8.987, 5.224], [7.979, 6.825, 6.79], [5.329, 2.566, 11.799], [4.431, 6.129, 9.833], [0.812, 5.382, 10.694], [10.348, 5.186, 8.025], [2.395, 0.477, 9.593], [8.29, 7.204, 9.684], [9.706, 1.882, 7.746], [1.283, 1.09, 10.582], [9.228, 4.568, 13.83], [8.781, 5.7, 9.982], [5.014, 4.557, 7.54], [4.778, 2.104, 10.293], [10.426, 5.354, 6.41], [1.465, 5.712, 5.958], [9.316, 2.322, 10.944], [2.143, 9.419, 9.2], [2.702, 5.34, 8.235], [9.923, 3.383, 9.928], [10.083, 3.88, 5.853], [10.266, 2.166, 12.292], [9.359, 0.531, 8.58], [7.016, 2.098, 5.73], [4.957, 0.007, 5.831], [5.346, 5.989, 5.282], [6.513, 0.741, 8.2], [1.21, 9.049, 7.863], [5.143, 7.518, 5.891], [9.977, 2.309, 6.199], [8.992, 8.119, 10.831], [7.976, 6.654, 12.929], [7.133, 5.663, 15.4], [9.336, 6.486, 5.914], [7.905, 10.429, 8.218], [3.753, 0.85, 10.444], [2.366, 6.455, 7.108], [0.948, 1.643, 5.864], [5.22, 7.227, 12.13], [6.051, 1.375, 9.615], [7.331, 5.355, 6.979], [8.535, 9.192, 13.202], [8.602, 1.874, 5.39], [4.138, 3.437, 9.638], [1.222, 7.476, 7.654], [6.362, 3.542, 5.33], [3.753, 7.246, 6.754], [2.174, 0.802, 6.544], [5.672, 6.44, 10.804], [5.979, 4.816, 6.26], [10.334, 9.829, 8.139], [5.356, 10.391, 7.429], [4.13, 4.898, 8.856], [1.809, 9.721, 6.516], [0.003, 7.392, 12.922], [6.572, 3.644, 11.897], [3.577, 0.885, 5.724], [9.182, 0.927, 10.148], [6.277, 4.94, 11.013], [9.02, 7.874, 12.455], [8.545, 7.534, 8.109], [7.626, 5.613, 22.07], [9.259, 0.726, 16.533], [2.374, 6.732, 22.367], [8.145, 1.335, 13.999], [8.955, 4.003, 19.059], [9.376, 1.48, 22.368], [3.982, 7.021, 17.74], [7.624, 8.139, 21.878], [9.777, 5.437, 16.56], [4.124, 4.148, 23.467], [4.116, 2.891, 21.884], [5.875, 8.104, 23.83], [2.374, 1.483, 22.368], [9.571, 7.116, 20.205], [5.876, 6.73, 22.362], [4.124, 9.397, 23.465], [2.377, 5.298, 23.897], [5.009, 9.422, 18.774], [2.334, 6.864, 20.22], [0.621, 8.138, 21.881], [7.695, 7.536, 19.768], [0.833, 0.578, 16.321], [2.399, 6.085, 17.011], [5.878, 5.296, 23.89], [0.623, 2.889, 21.886], [7.865, 9.234, 18.914], [4.054, 0.649, 19.586], [5.876, 1.481, 22.367], [9.375, 2.853, 23.838], [2.372, 8.105, 23.836], [5.875, 0.045, 23.893], [2.376, 0.047, 23.894], [4.124, 0.366, 22.075], [7.624, 2.888, 21.883], [2.765, 6.776, 12.906], [7.366, 2.766, 19.682], [9.193, 2.724, 14.758], [8.103, 4.841, 17.415], [4.064, 7.861, 19.661], [7.384, 1.348, 18.279], [8.285, 8.348, 16.054], [0.624, 9.394, 23.466], [7.625, 9.393, 23.464], [9.376, 0.043, 23.895], [6.433, 3.816, 18.296], [0.28, 9.784, 18.313], [0.963, 7.193, 17.989], [8.37, 10.078, 14.972], [7.354, 6.618, 18.037], [7.626, 0.364, 22.076], [0.922, 8.276, 19.683], [2.979, 2.783, 16.826], [9.374, 8.102, 23.833], [9.021, 0.25, 18.569], [2.292, 4.344, 18.053], [7.626, 4.147, 23.463], [5.761, 1.528, 20.304], [9.374, 5.296, 23.892], [2.654, 9.396, 19.758], [0.626, 4.145, 23.47], [2.447, 1.623, 20.257], [5.874, 2.856, 23.835], [5.807, 6.963, 20.273], [0.626, 0.362, 22.075], [0.627, 5.611, 22.077], [2.374, 2.855, 23.84], [9.377, 6.73, 22.364], [4.116, 8.141, 21.881], [7.878, 3.2, 16.143], [4.124, 5.615, 22.076], [0.215, 9.409, 15.255], [9.275, 1.523, 20.115], [0.515, 2.173, 15.128], [2.359, 2.567, 12.67], [0.772, 3.314, 19.564], [5.15, 4.789, 15.086], [4.299, 1.774, 17.914], [1.533, 6.968, 15.353], [3.885, 0.97, 13.766], [4.872, 2.719, 15.365], [6.234, 1.865, 16.702], [6.454, 10.391, 15.723], [2.76, 0.951, 15.714], [1.327, 1.938, 17.722], [6.048, 8.238, 16.746], [4.817, 6.835, 14.719], [3.154, 4.599, 15.691], [1.156, 5.157, 12.861], [1.543, 8.563, 13.81], [7.908, 2.887, 11.509], [6.649, 4.297, 13.406], [10.159, 7.467, 16.311]]}, "structure_after_r2SCAN": {"cell_angstrom": [10.5, 10.5, 29.0], "elements": "O O O O Si O O Si Si Si O O Si O O O O Si Si O O O O O Si Si O Si O O O O O Si Si Si O Si Si Si Si O O O O O O Si O O O O O O O O O O Si Si Si O O Si O O Si O O O Si O O O Hf O O Hf O O O Hf O O Hf O Hf Hf O O O O Hf Hf Hf O O O Hf Hf O O O O O O O Hf Hf Hf Hf O O Hf Hf O O O O Hf O O Hf Hf O Hf O Hf O O O Hf O O O O O O Hf O O O O O O O Nd In O O Nd O In O O O Nd O O Nd In O O In", "tags": "01001011111001110110111010011010100000000111001001101010000100000110111021211212122221222112111221122222221111111222111112112112121212122222121111111111111111111111", "positions_angstrom": [[6.782, 2.084, 7.343], [3.836, 9.095, 13.536], [2.41, 1.189, 8.14], [6.141, 0.869, 5.103], [7.902, 5.389, 13.855], [6.708, 7.78, 6.372], [6.712, 7.3, 9.926], [1.363, 1.53, 12.108], [10.211, 4.949, 9.634], [4.196, 7.53, 13.27], [1.681, 0.164, 12.925], [4.824, 8.987, 5.224], [7.979, 6.825, 6.79], [5.369, 2.541, 11.786], [4.429, 6.142, 9.814], [0.815, 5.357, 10.722], [10.348, 5.186, 8.025], [2.424, 0.462, 9.576], [8.303, 7.192, 9.67], [9.706, 1.882, 7.746], [1.315, 1.118, 10.519], [9.309, 4.577, 13.792], [8.803, 5.7, 9.984], [5.014, 4.557, 7.54], [4.785, 2.106, 10.289], [10.426, 5.354, 6.41], [1.465, 5.712, 5.958], [9.378, 2.34, 10.917], [2.162, 9.406, 9.19], [2.702, 5.34, 8.235], [9.933, 3.377, 9.85], [10.083, 3.88, 5.853], [10.393, 2.268, 12.214], [9.359, 0.531, 8.58], [7.016, 2.098, 5.73], [4.957, 0.007, 5.831], [5.346, 5.989, 5.282], [6.513, 0.741, 8.2], [1.21, 9.049, 7.863], [5.143, 7.518, 5.891], [9.977, 2.309, 6.199], [8.998, 8.157, 10.763], [8.028, 6.622, 12.817], [7.124, 5.759, 15.248], [9.336, 6.486, 5.914], [7.905, 10.429, 8.218], [3.779, 0.835, 10.428], [2.366, 6.455, 7.108], [0.948, 1.643, 5.864], [5.293, 7.169, 12.115], [6.056, 1.383, 9.603], [7.331, 5.355, 6.979], [8.439, 9.195, 13.105], [8.602, 1.874, 5.39], [4.134, 3.435, 9.636], [1.222, 7.476, 7.654], [6.362, 3.542, 5.33], [3.753, 7.246, 6.754], [2.174, 0.802, 6.544], [5.697, 6.403, 10.768], [5.979, 4.816, 6.26], [10.334, 9.829, 8.139], [5.356, 10.391, 7.429], [4.13, 4.898, 8.856], [1.809, 9.721, 6.516], [-0.003, 7.457, 12.84], [6.617, 3.623, 11.839], [3.577, 0.885, 5.724], [9.219, 0.924, 10.149], [6.28, 4.89, 10.923], [9.005, 7.893, 12.38], [8.545, 7.534, 8.109], [7.635, 5.778, 21.826], [9.396, 0.978, 16.295], [2.383, 6.897, 22.123], [8.504, 1.49, 13.862], [8.95, 4.129, 18.825], [9.385, 1.645, 22.124], [3.99, 7.126, 17.519], [7.633, 8.304, 21.634], [9.73, 5.531, 16.373], [4.133, 4.313, 23.223], [4.125, 3.056, 21.64], [5.884, 8.269, 23.586], [2.383, 1.648, 22.124], [9.578, 7.274, 19.949], [5.885, 6.895, 22.118], [4.133, 9.562, 23.221], [2.386, 5.463, 23.653], [5.021, 9.549, 18.441], [2.348, 7.024, 19.97], [0.63, 8.303, 21.637], [7.7, 7.729, 19.542], [0.934, 0.496, 16.296], [2.392, 6.193, 16.799], [5.887, 5.461, 23.646], [0.632, 3.054, 21.642], [7.893, 9.466, 18.811], [4.024, 0.836, 19.294], [5.884, 1.646, 22.123], [9.384, 3.018, 23.594], [2.381, 8.27, 23.592], [5.884, 0.21, 23.649], [2.385, 0.212, 23.65], [4.133, 0.531, 21.83], [7.633, 3.054, 21.638], [2.794, 6.878, 12.793], [7.355, 2.913, 19.457], [9.394, 2.794, 14.91], [8.027, 5.008, 17.234], [4.078, 8.024, 19.409], [7.408, 1.517, 18.001], [8.294, 8.605, 16.013], [0.633, 9.559, 23.221], [7.634, 9.558, 23.219], [9.384, 0.208, 23.651], [6.391, 3.989, 18.131], [0.258, 9.869, 18.042], [0.971, 7.324, 17.745], [8.369, 10.229, 14.785], [7.317, 6.82, 17.806], [7.634, 0.529, 21.832], [0.927, 8.388, 19.459], [2.722, 2.895, 16.432], [9.383, 8.267, 23.589], [9.026, 0.44, 18.338], [2.153, 4.42, 17.736], [7.635, 4.312, 23.219], [5.75, 1.671, 20.031], [9.383, 5.461, 23.648], [2.654, 9.558, 19.462], [0.634, 4.31, 23.226], [2.467, 1.798, 20.035], [5.883, 3.021, 23.591], [5.815, 7.15, 20.036], [0.634, 0.527, 21.831], [0.636, 5.776, 21.832], [2.382, 3.02, 23.596], [9.386, 6.895, 22.119], [4.125, 8.306, 21.636], [7.814, 3.325, 15.969], [4.133, 5.78, 21.831], [0.195, 9.483, 15.083], [9.308, 1.673, 19.872], [0.888, 2.551, 15.248], [2.501, 2.561, 12.594], [0.754, 3.366, 19.332], [5.132, 4.884, 14.918], [4.175, 1.94, 17.619], [1.479, 7.013, 15.136], [3.92, 0.968, 13.67], [4.75, 2.813, 15.123], [6.095, 2.004, 16.524], [6.436, 10.567, 15.427], [2.782, 0.799, 15.603], [1.31, 1.903, 17.662], [5.998, 8.392, 16.538], [4.801, 6.962, 14.678], [3.077, 4.747, 15.393], [1.157, 5.297, 12.919], [1.559, 8.648, 13.659], [7.954, 2.882, 11.451], [6.697, 4.305, 13.325], [10.098, 7.557, 16.119]]}, "notes_on_the_results": {"known_limit": "Where our DFT code holds a lanthanide's 4f shell in the core, it uses pslibrary's PAW files with an added f projector. That projector was set by agreement with VASP, so a repeat in VASP isn't wholly independent. "}, "run_times": ["melt and quench of 2 cells with the learned potential PET-MAD, 64 runs (164 atoms): 2,757 to 4,960 s each on 4 vCPUs (AMD EPYC, Intel Xeon).", "r²SCAN relaxation in our DFT code, 127 runs (164 atoms): 118 to 1,465 s each on 16 vCPUs (AMD EPYC, Intel Xeon).", "HSE06 single point in our DFT code, 4 runs (164 atoms): 840 to 1,235 s each on 16 vCPUs (Intel Xeon)."]}